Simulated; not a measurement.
{"formula": "TeSe", "space_group": "P1", "property": "Seebeck coefficient against doping and temperature", "of": {"carriers": "holes"}, "method": {"name": "Boltzmann equation at a constant relaxation time, on HSE06's bands with spin–orbit coupling, as our own script fitted them to its levels and r²SCAN's", "program": "The DFT code and BoltzTraP2 26.3.1", "known_error": "In our tests on 16 doped crystals with gaps under 1 eV in r²SCAN, it missed 66 measured coefficients by 20 μV/K in the median, and nine in ten by under 70. Our checks add no k-points between the lines that a note describes, so a value can occasionally be off by several times what they show, above all where many bands cross near an edge, as in a supercell."}, "notes": ["Each mass is that of one parabolic band with as many holes and the same conductivity or Seebeck coefficient. Those are of the holes alone, and count the undoped crystal's own among them.", "The values without an axis are for grains of all orientations side by side. In so low a symmetry the axes are the conductivity's principal ones, which are found anew at each doping and temperature.", "While one sign of carrier conducts, the coefficient depends on how the relaxation time changes with energy, and not on its length. The second set of values has scattering in proportion to the density of states, which in doped crystals missed measurements by more, nearly always falling short, and sometimes had the wrong sign.", "Doping only moves the Fermi level in the static crystal's bands, which is crude at 10²¹ per cm³. Phonon drag and polarons are left out, and whether the crystal can be so doped or so heated isn't calculated.", "The remaining notes are on the crystal's structure and ground state.", "Without spin–orbit coupling, a narrow gap in r²SCAN+rVV10 of a compound of Sb, Te, Hg or Tl can be too wide as well as too narrow.", "With spin–orbit coupling a gap in r²SCAN+rVV10 is usually too narrow, so it needn't be nearer the real one than the gap without."], "caution": "Some of these results are doubtful; see the notes after them.", "values": {"net_doping_per_cm3": [1e+18, 1e+19, 1e+20, 1e+21], "seebeck_coefficient_microvolt_per_K": {"300 K": [453, 267, 132, 46], "600 K": [601, 405, 228, 83], "900 K": [591, 473, 283, 112]}, "seebeck_coefficient_with_scattering_by_density_of_states_microvolt_per_K": {"300 K": [349, 170, 56, 30], "600 K": [481, 288, 127, 51], "900 K": [321, 364, 188, 69]}, "seebeck_coefficient_by_axis_microvolt_per_K": {"best conducting": {"300 K": [446, 262, 136, 46], "600 K": [604, 409, 234, 83], "900 K": [609, 478, 287, 112]}, "second": {"300 K": [454, 272, 127, 43], "600 K": [596, 400, 219, 79], "900 K": [570, 464, 274, 108]}, "third": {"300 K": [476, 276, 127, 50], "600 K": [596, 401, 224, 88], "900 K": [563, 471, 282, 118]}}, "conductivity_over_relaxation_time_1e18_per_ohm_m_s": {"300 K": [0.1, 0.99, 9.4, 90], "600 K": [0.095, 0.94, 9.3, 85], "900 K": [0.1, 0.9, 8.8, 79]}, "conductivity_over_relaxation_time_by_axis_1e18_per_ohm_m_s": {"best conducting": {"300 K": [0.17, 1.7, 16, 160], "600 K": [0.16, 1.6, 16, 150], "900 K": [0.17, 1.6, 15, 140]}, "second": {"300 K": [0.076, 0.74, 7.3, 60], "600 K": [0.071, 0.71, 6.9, 57], "900 K": [0.074, 0.65, 6.3, 53]}, "third": {"300 K": [0.054, 0.55, 5.2, 46], "600 K": [0.052, 0.52, 5.0, 44], "900 K": [0.055, 0.48, 4.7, 42]}}, "undoped_seebeck_coefficient_microvolt_per_K": {"600 K": -33, "900 K": 89}, "undoped_seebeck_coefficient_with_scattering_by_density_of_states_microvolt_per_K": {"600 K": -545, "900 K": -302}, "undoped_seebeck_coefficient_by_axis_microvolt_per_K": {"best conducting": {"600 K": 61, "900 K": 170}, "second": {"600 K": -96, "900 K": 23}, "third": {"600 K": -177, "900 K": -31}}, "undoped_conductivity_over_relaxation_time_1e18_per_ohm_m_s": {"600 K": 0.0012, "900 K": 0.044}, "undoped_conductivity_over_relaxation_time_by_axis_1e18_per_ohm_m_s": {"best conducting": {"600 K": 0.0019, "900 K": 0.069}, "second": {"600 K": 0.00098, "900 K": 0.035}, "third": {"600 K": 0.00079, "900 K": 0.028}}, "undoped_carriers_of_each_sign_per_cm3": {"600 K": 5700000000000000.0, "900 K": 2.6e+17}, "fermi_level_below_the_valence_band_top_eV": {"300 K": [-0.06, 0.01, 0.1, 0.3], "600 K": [-0.2, -0.07, 0.06, 0.29], "900 K": [-0.36, -0.19, 0.0, 0.27]}, "conductivity_mass_in_electron_masses": {"300 K": [0.28, 0.29, 0.3, 0.31], "600 K": [0.3, 0.3, 0.3, 0.33], "900 K": [0.31, 0.32, 0.32, 0.35]}, "seebeck_mass_in_electron_masses": {"300 K": [0.73, 0.78, 1.1, 1.5], "600 K": [1.1, 1.2, 1.3, 1.5], "900 K": [1.3, 1.3, 1.4, 1.4]}, "highest_power_factor_over_relaxation_time_1e10_W_per_m_K2_s": {"300 K": 27, "600 K": 72, "900 K": 110}, "doping_at_that_power_factor_per_cm3": {"300 K": 4e+20, "600 K": 5e+20, "900 K": 5e+20}, "seebeck_coefficient_at_that_power_factor_microvolt_per_K": {"300 K": 80, "600 K": 128, "900 K": 156}, "with_a_coefficient_of_at_least_100_microvolt_per_K": {"highest_power_factor_over_relaxation_time_1e10_W_per_m_K2_s": {"300 K": 24}, "doping_at_that_power_factor_per_cm3": {"300 K": 3e+20}, "seebeck_coefficient_at_that_power_factor_microvolt_per_K": {"300 K": 101}}, "gap_of_these_bands_eV": 0.86}, "structure": {"cell": {"a": 4.314, "b": 4.361, "c": 10.986, "alpha": 89.07, "beta": 89.46, "gamma": 61.12}, "sites": [["Te", "1a", 0, 0, 0], ["Te", "1a", 0.0043, 0.9924, 0.5149], ["Te", "1a", 0.7362, 0.7229, 0.336], ["Se", "1a", 0.5047, 0.2229, 0.1666], ["Se", "1a", 0.504, 0.23, 0.6816], ["Se", "1a", 0.7339, 0.7725, 0.8357]], "relaxed_in": "r²SCAN+rVV10", "starting_structure": "a calculated one from the Materials Project"}, "ground_state": {"method": "r²SCAN+rVV10", "program": "dft", "energy_above_hull_meV_per_atom": 2, "magnetic_order": "none"}, "notes_on_the_results": {"notes": ["The bands are r²SCAN's, corrected by a fit to HSE06's own levels at 50 k-points. Near the edges the fit misses a point that is left out of it by about 6 meV, on average.", "The bands have a gap of 0.86 eV. HSE06 was made self-consistent on a thin k-mesh, which can widen a narrow gap by about 0.05 eV.", "Within 0.3 eV of their top, the valence bands have maxima at a point near k = (0.29, −0.33, 0.11) (2 valleys, with one spin), at a point near k = (−0.31, 0.34, 0.11) (2 valleys, with one spin, 0.02 eV lower) and at a point near k = (0.32, −0.33, 0) (2 valleys, with one spin, 0.12 eV lower). Here k is in the reciprocal axes of the conventional cell. Valleys with a barrier of under 15 meV between them count as one. Where the coupling parts the spins, a valley that is named for a point may lie beside it. Where two bands cross, the interpolation can make the crossing look like a valley.", "The sums count the calculated bands' states within 1.2 eV of the band edges, with BoltzTraP2's limit on the Fermi function's argument (fd._FD_XMAX) set to 60. For the second set, our script finds the mean squared velocity at each energy in bins of 0.005 meV, on up to eight randomly shifted k-meshes.", "BoltzTraP2 interpolated the bands from 4,628 k-points that symmetry leaves distinct, and misses further points near the edges by about 4 meV. The crystal's lattice planes lie up to 11.0 Å apart, so each k-point near a band edge was put on a line of 16 across the zone, at right angles to those planes. As a check, the sums were repeated with lines of half as many, and with a Fourier series that is smoother from one line to the next, each time with other random shifts. That changes the given tables of Seebeck coefficients and conductivities by 3% or less, with a coefficient's size taken as at least 86 μV/K and at most 500.", "The undoped crystal's own electrons and holes change the coefficient by 10 μV/K or more up to 10¹⁸ per cm³ at 900 K, and the second set's often at heavier doping and lower temperature too. Those values hang on the gap, and on giving electrons and holes the same relaxation time.", "The undoped values hang on the gap, and the coefficient above all on the assumption that electrons and holes have the same relaxation time. At 900 K the two sets disagree even in its sign, so the bands alone don't settle it. At 600 K they hold only for a perfect crystal, since a real one's defects can outnumber so few carriers. At 300 K so few carriers cross the gap that they aren't given.", "The highest power factor is sought among the dopings of 10¹⁷ to 10²¹ per cm³ that give the coefficient the carriers' own sign, and leave the Fermi level within 0.5 eV of the gap. At 300 K its coefficient is under 100 μV/K in size, so the carriers' own conduction of heat would leave a poor thermoelectric."]}, "run_times": {"this_property": ["r²SCAN single point, 2 runs (6 atoms): 10 s (50 k-points) and 26 s (252 k-points) on 4 vCPUs (Intel Xeon).", "r²SCAN single point with band energies, 4 runs (6 atoms, 140 k-points): from 14 s (bands at 15 k-points) to 56 s (bands at 370 k-points) on 4 vCPUs, summing to 2.0 min.", "r²SCAN single point with band energies (6 atoms, 140 k-points, bands at 15 k-points): 5 s on 16 vCPUs (AMD EPYC).", "r²SCAN+SOC single point with band energies, 37 runs (6 atoms, 112 k-points): from 20 s (bands at 9 k-points) to 2.7 min (bands at 141 k-points) on 16 vCPUs, summing to 53 min.", "Gaussian-process model of a hybrid's correction to the bands, 3 runs: 2 to 3 s each on 4 vCPUs (AMD EPYC), summing to 7 s.", "HSE06+SOC single point with band energies, 2 runs (6 atoms, 24 k-points, light settings): 2.5 min (bands at 16 k-points) and 4.0 min (bands at 20 k-points) on 16 vCPUs (AMD EPYC).", "BoltzTraP2, band interpolation and Boltzmann transport, 2 runs (6 atoms, 16 bands, 4,628 irreducible k-points): 3.3 to 4.1 min each on 16 vCPUs.", "BoltzTraP2, band interpolation and Boltzmann transport (6 atoms, 16 bands, 2,316 irreducible k-points): 57 s on 4 vCPUs (AMD EPYC).", "BoltzTraP2, band interpolation and search for valleys (6 atoms, 16 bands, 663 irreducible k-points): 11 s on 4 vCPUs (AMD EPYC).", "Together these used 18 vCPU-hours."]}}